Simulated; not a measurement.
{"formula": "Li2CuSb", "space_group": "F-43m", "property": "second-order optical susceptibility", "method": {"name": "r²SCAN perturbation theory to third order, for the electrons at low frequency with the ions held", "program": "The DFT code, with our own scripts for the figures over directions", "known_error": "In our tests on CdTe, ZnGeP₂, GaAs and ZnO, whose gaps in r²SCAN are under 1.5 eV, the largest entries were 1.2, 1.2, 1.35 and 3.2 times those measured with infrared light (ZnO's by Zu et al., arXiv:2304.14532), and a smaller entry was far rougher."}, "notes": ["The response has local fields but no excitons, and keeps r²SCAN's own gap, which is about 0.9 eV on its k-mesh, though a mesh can miss the band edges.", "d is half of χ⁽²⁾, in Voigt's notation with x, y and z along a, b and c. Symmetry, and Kleinman's at low frequency, gives the entries that aren't listed, and all change sign in the inverted crystal.", "A powder's d is Kurtz and Perry's root mean square over orientations, which ignores phase matching. The largest d is a size, without its sign.", "Copper's filled 3d levels lie too high in r²SCAN, which often makes the gap far too narrow, so the electrons' response may be several times too large.", "A direction in square brackets is a lattice vector's.", "The values leave out spin–orbit coupling.", "The remaining notes are on the crystal's structure and ground state.", "A real form can lie above another if it is made at high pressure or temperature. DFT can also misrank two forms, as r²SCAN puts rutile above anatase, and hcp Co above bcc.", "With spin–orbit coupling a gap in r²SCAN is usually too narrow, so it needn't be nearer the real one than the gap without."], "caution": "The crystal's structure or ground state is in some doubt; see the notes after the results.", "values": {"powder_d_pm_per_V": 118, "largest_d_with_pump_and_harmonic_polarised_alike_pm_per_V": 161, "light_polarised_for_that_d": "along [111]", "d_pm_per_V": {"d14": 139}, "refractive_index": 3.826, "miller_ratio_pm_per_V": 0.046}, "structure": {"cell": {"a": 6.298}, "sites": [["Li", "4a", 0, 0, 0], ["Li", "4c", 0.25, 0.25, 0.25], ["Cu", "4b", 0.5, 0.5, 0.5], ["Sb", "4d", 0.75, 0.75, 0.75]], "relaxed_in": "r²SCAN", "starting_structure": "a calculated one from the Materials Project"}, "ground_state": {"method": "r²SCAN", "program": "dft", "energy_above_hull_meV_per_atom": 33, "magnetic_order": "none"}, "notes_on_the_results": {"notes": ["Miller's ratio is the powder's d over the cube of the mean linear susceptibility. The run bounds its own numerical error at 1.07 pm/V in an entry of d.", "The remaining notes are on the crystal's structure and ground state.", "Another structure of this formula, one built by analogy with a form of Li₂CuAs, in space group P6_3/mmc, lies 7 meV per atom below the crystal.", "Without spin–orbit coupling, a narrow gap in r²SCAN of a compound of Sb, Te, Hg or Tl can be too wide as well as too narrow."]}, "run_times": {"this_property": ["r²SCAN DFPT Raman tensors and χ⁽²⁾ with their ground state (4 atoms, 5×5×5 k-mesh, 12×12×12 k-mesh for the density and further k-points of its own for the field's response): 43 s on 16 vCPUs (AMD EPYC)."]}}